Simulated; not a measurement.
{"film": "amorphous In–Zn oxide (In:Zn = 5:1)", "defect": "one F in place of an O", "series": "F atoms in place of O in amorphous In–Zn oxide (In:Zn = 5:1), from site to site", "method": "Plane-wave PAW DFT in our DFT code, at the one k-point (¼, ¼, ¼) and at the film's own fixed lattice. r²SCAN found the structures, with the middle of a smooth cutoff at 330 eV in the searches and then at 540 eV. HSE06, DD-PBE0 and HISS are single points at those structures, at 510 eV. DD-PBE0 has 1/ε∞ = 0.244 of exact exchange, by the film's calculated ε∞, and HISS is a double range-separated hybrid. An even number of electrons was relaxed without spin, and then tested for a lower magnetic state in r²SCAN, but not in the hybrids. \"HSE06, relaxed\" is no single point, but has each structure converged again in HSE06. At each charge DFT relaxed starting structures about the site. Where a first round of those gave a form of the wanted sort, with an even number of electrons, a learned potential proposed more. The lowest form of that sort was taken, which needn't be the lowest in the cell. Where hops were searched, it then settled, step by step, into any lower minimum that it reaches with its charge kept, either over less than 0.2 eV or, if that minimum is no hop away, by a way no higher than its lowest hop. The film wasn't annealed about it. At +1 it's the ion F⁻ at the chosen O's site, or within 2.5 Å of it. At −1, r²SCAN searched for a form that traps two further electrons on metals, of which one lies within 4.2 Å of that site or of the ion. Where there is none, or the level (+1/−1) lies over the conduction edge, it's a shallow donor as far as this search shows, and any such trap is at most metastable. Its starts had the ion at or beside its site, so that form and level are for an ion that has had no time to diffuse away. Parting into a neutral vacancy and a distant ion is often lower, and is estimated apart, where both were calculated. That adds the vacancy's formation energy to that of the added ion that is its cell's lowest in r²SCAN, with no interaction or barrier. Charge 0 wasn't searched, since all three traps of one electron that we tested gave it to the band in a larger cell. A formation energy has the Fermi level at the same method's conduction edge, counts F from ½F₂ and O from ½O₂ at rest, and has Kumagai and Oba's correction for a charge's images. A level (q/q′) is the Fermi level at which those charges' lowest forms tie. Unless they say otherwise, levels are counted from the same method's conduction edge in the perfect cell, with its atoms at rest, so a positive one is in the band. The valence edge is that cell's highest filled level, and a level under it means that the holes would rather be in the band. Two charges' forms may lie at different places, and what is calculated from both then includes the energy of that move. The edges are from a 2×2×2 mesh through Γ. Electrons that spread over more than a quarter of the atoms are the band's, and give no value. Atoms' charges and spins, lengths and harmonic wavenumbers are r²SCAN's, the last with all but the defect's own atoms held. A free energy adds the ideal gases, those atoms' modes and an O₂'s spin states, less the chosen O's three modes for each O of the film that those atoms include or replace, and no other change in the film's vibrations or edges. To see whether the glass itself had relaxed, each of r²SCAN's forms was undone and relaxed, which can miss a gain. A form one hop away wasn't, and may include one. It's the end of a hop that was recorded, and others may end lower. In, Ga and Zn count as bonded to O, F or N within 2.65, 2.35 and 2.5 Å, and to Cl within 0.35 more. Two anions are bonded within 2.1 Å, or 2.3 with Cl. A metal's count of O leaves out an added O₂. Its bond to O is broken or made if it passes that length by 0.15 Å on both sides. Coordinates are in Å from the middle of the defect's anions, or from the O that has most of a lone hole, as are a form's distances to the chosen site and to other forms. The film's change leaves out any atom that is added or taken out, with its bonds.", "film's_making": "The film is modelled by 7 cubic, periodic and stoichiometric cells of 174 atoms, with no surface and no hydrogen of their own. A learned potential cooled each from a melt, at 30 K/ps from 1,900 to 700 K, at no pressure. Most compositions were cooled more slowly, but those like this one then tend to crystallise. 1 more of this film's cells was dropped for beginning to crystallise. r²SCAN relaxed the cells to zero pressure, though a cube keeps a shear stress of about 1 GPa, and aged them: it put a vacancy (neutral, and +2) or a proton at each O, or a hydride beside each metal atom, relaxed, undid that and relaxed again, and kept any form that was over 0.04 eV lower with no O–O or metal–metal bond. A wider search can still find lower ones. A sputtered or ALD film isn't made so, and its structure may differ.", "known_errors": "At 30 sites of ten such defects in three compositions, r²SCAN's search was repeated with up to twice the starts and other random shakes. Of their 55 forms, 51 kept their energy within 0.05 eV. The other four differed by 0.3 to 0.5 eV (20 to 35% of r²SCAN's mean gap), two each way, so a search can miss a lower form. The two that fell were among the five traps beside F or Cl, so the level (+1/−1) may well be too high, there by 0.15 eV. In cells four times as large, relaxed again in r²SCAN at the lower cutoff and with no new search, 55 formation energies moved by 0.13 eV, and 39 levels by 0.12 (root mean squares; both about 9% of that gap). Those of charged added O, of two holes and of two trapped electrons moved by up to 0.5. At the same structures, 16 r²SCAN levels differed in VASP by 0.04 eV, and 47 formation energies by 0.08 (root mean squares; 3 and 6% of that gap). From each method's conduction edge, 27 two-electron levels of added O, and of N, F or Cl in an O's place, lay on average 0.60 eV higher in r²SCAN than in the RPA with G₀W₀'s edge, and 0.42 higher in HSE06 (20 and 14% of G₀W₀'s gap). DD-PBE0's and HISS's differed from the RPA's by 2 and 4% of it (root mean squares).", "lab_check": "No energy or level of this defect in an amorphous film was compared with a measurement, so those and their trends with composition are unchecked. In crystals, the enthalpies of making ZnF₂ and GaF₃ from their metals' oxides and F₂, with O₂ given off, were compared with measured ones, at 298 K and with r²SCAN's harmonic modes. HSE06's were 2.5% off (0.05 eV for each F; a root mean square), within our bar of 0.2 eV, r²SCAN's and DD-PBE0's 3%, and HISS's 6%. In crystalline In₂O₃ and ZnO, r²SCAN's search found no form that traps further electrons. That agrees with measured films of In₂O₃ and (Mg,Zn)O, in which F is a shallow donor, though most of their F gives no carrier. HSE06's gap of amorphous InGaZnO₄ is 21% under measured ones, and DD-PBE0's and HISS's are 8 to 9% over.", "cell": {"atoms": "In60 Zn12 O102", "side_Å": 13.26, "film's_density_g/cm³": 6.63}, "site": "cell 7, site 101 (In3), an O that was chosen at random, apart from its cell's others", "that_O_in_the_perfect_film": {"its_metals_(and_how_many_O_each_has)": "In at 2.10 Å (5 O), In at 2.11 Å (6 O), In at 2.15 Å (5 O)", "Bader_charge_e": -1.27, "electron's_potential_energy_over_the_mean_at_O_eV": 0.14, "atoms_within_3.5_Å_of_it_xyz": "O 0.00 0.00 0.00; In 0.28 1.95 -0.72; In -0.33 -1.33 -1.62; In 1.88 -0.69 0.78; O 2.08 -1.11 -1.28; O -1.82 1.89 -1.03; O 0.98 -2.10 1.95; In -2.99 0.47 0.20; O -2.56 -0.76 -1.48; O -1.12 -2.89 -0.22; O 0.42 2.96 1.12; O 2.75 1.09 1.36; In -1.03 -2.35 2.03; O 0.93 1.59 -2.74; O -2.52 1.36 1.97"}, "cell's_gap_eV": {"r²SCAN": 0.7, "HSE06": 1.76, "DD-PBE0": 2.39, "HISS": 2.64, "HSE06, relaxed": 1.83}, "calculated_static_permittivity_in_the_correction": 15.4, "charges": [{"charge": "+1", "starting_structures": "26, of which 1 went to another place or bonding", "it_is": "a fluoride ion", "its_anions": [{"atom": "F", "its_metals_(and_how_many_O_each_has)": "In at 2.22 Å (4 O), In at 2.29 Å (4 O), In at 2.34 Å (5 O)", "Bader_charge_e": -0.81}], "from_the_chosen_site_Å": 0.15, "film's_change": {"furthest_move": "O by 0.53 Å", "move_over_0.5_Å": "1 O", "bonds_broken": "1 In–O", "bonds_made": "1 In–O"}, "atoms_within_3.5_Å_xyz": "F 0.00 0.00 0.00; In 0.23 2.05 -0.81; In 1.99 -0.87 0.73; In -0.38 -1.53 -1.72; O 1.81 -1.33 -1.30; O -1.83 1.74 -1.07; O 0.94 -2.13 1.91; O -2.50 -0.91 -1.46; In -3.07 0.34 0.15; O 0.37 2.92 1.08; O 2.70 0.97 1.26; O 0.87 1.43 -2.74; O -1.10 -3.02 -0.23; O -2.46 1.16 1.91; In -1.06 -2.49 2.03", "its_own_atoms'_wavenumbers_cm⁻¹": [342, 242, 221], "formation_energy_eV": {"r²SCAN": -1.77, "HSE06": -1.61, "DD-PBE0": -1.33, "HISS": -1.29, "HSE06, relaxed": -1.56}, "of_which_the_images'_correction_in_r²SCAN_eV": 0.1, "to_add_for_a_free_energy_eV": {"against": "1 bar of F₂ and 0.2 bar of O₂", "100 °C": -0.07}}, {"charge": "−1", "starting_structures": "41, of which 33 shared their charge with a band, or had no bond to hold it", "it_is": "a fluoride ion, with two electrons trapped near it", "its_anions": [{"atom": "F", "its_metals_(and_how_many_O_each_has)": "Zn at 2.12 Å (4 O), In at 2.15 Å (5 O), In at 2.65 Å (5 O)", "Bader_charge_e": -0.8}], "trapped_electrons": {"of_the_highest_filled_level": "In with 3 O has 25% (and gains 0.75 e), In with 5 O has 4% (and gains 0.13 e)", "closest_of_those_metals": "In–In at 3.09 Å, against 3.32 in the perfect film"}, "from_the_chosen_site_Å": 3.84, "film's_change": {"furthest_move": "In by 0.94 Å", "move_over_0.5_Å": "2 In and 2 O", "bonds_broken": "2 In–O and 1 Zn–O", "bonds_made": "2 In–O and 1 Zn–O"}, "atoms_within_3.5_Å_xyz": "F 0.00 0.00 0.00; Zn -1.29 -0.09 -1.68; In 0.24 1.85 1.08; O 0.59 0.36 -2.37; O -2.08 -1.58 -0.38; In 1.38 -1.47 -1.71; O -1.11 0.47 2.39; O 1.82 0.65 1.94; O 1.74 -2.43 0.16; O -1.32 2.69 -0.04; In -2.64 -0.66 1.54; In 3.04 -0.86 0.97; O 3.11 -0.39 -1.15", "its_own_atoms'_wavenumbers_cm⁻¹": [366, 248, 196], "trapped_electrons'_Kohn–Sham_level_from_the_conduction_edge_eV": {"r²SCAN": 0.31, "HSE06": 0.02, "DD-PBE0": -0.54, "HISS": -0.23}, "formation_energy_eV": {"r²SCAN": 1.13, "HSE06": 0.99, "DD-PBE0": 0.74, "HISS": 0.85}, "of_which_the_images'_correction_in_r²SCAN_eV": 0.08, "to_add_for_a_free_energy_eV": {"against": "1 bar of F₂ and 0.2 bar of O₂", "100 °C": -0.07}}], "between_the_charges'_forms_in_r²SCAN_Å": {"+1 and −1": 3.8}, "levels_from_the_conduction_edge_eV": {"(+1/−1)": {"r²SCAN": 1.45, "HSE06": 1.3, "DD-PBE0": 1.04, "HISS": 1.07}}, "stablest_of_these_charges_at_the_conduction_edge,_before_any_hop": {"r²SCAN": "+1", "HSE06": "+1", "DD-PBE0": "+1", "HISS": "+1"}, "those_methods_agree_on_it": true, "notes": ["At charge −1 the ion lies 3.8 Å from its site, so that form may be better seen as an added ion near a neutral vacancy.", "At charge −1, in r²SCAN, HSE06 and HISS, the highest filled level lies over the conduction edge or within 0.3 eV of it, so in a larger cell the band may take its electrons.", "At charge −1, relaxing in HSE06 led to another structure, with a move of 0.8 Å, so that has no value.", "In r²SCAN, HSE06, DD-PBE0 and HISS it's a shallow donor here, unless the ion can leave its site behind, and this form at −1 is at most metastable."], "note_on_the_runs": "A run of rough relaxations has up to four, with the time of all and the steps of the longest.", "run_times": ["rough r²SCAN relaxations of a search, in our DFT code, 29 runs (174 atoms): 86 to 2,061 s each on 4 vCPUs (AMD EPYC, Intel Xeon).", "relaxations with a learned potential, and not DFT (174 atoms): 8 s on one shared H100.", "r²SCAN relaxation and single point, in our DFT code, 3 runs (174 atoms): 250 to 381 s each on 8 vCPUs (AMD EPYC, Intel Xeon).", "single points in HSE06, DD-PBE0, HISS, with the search for lower states, in our DFT code, 2 runs (174 atoms): 42 to 43 s each on one H100.", "HSE06 relaxation and single point, in our DFT code, 2 runs (174 atoms): 23 to 27 s each on one H100.", "r²SCAN force constants by finite differences, in our DFT code, 3 runs (174 atoms): 281 to 473 s each on 8 vCPUs (AMD EPYC, Intel Xeon).", "the molecule F₂ in each method, with its modes, in our DFT code (2 atoms): 262 s on 8 vCPUs (AMD EPYC 9755).", "the molecule O₂ in each method, in our DFT code (2 atoms): 76 s on one H200.", "rough r²SCAN relaxations of a search, in our DFT code (174 atoms): 8 s on one H200.", "r²SCAN relaxation and single point, in our DFT code (174 atoms): 17 s on one H200.", "single points in HSE06, DD-PBE0, HISS, with the search for lower states, in our DFT code (174 atoms): 43 s on one H200.", "HSE06 relaxation and single point, in our DFT code (174 atoms): 25 s on one H200.", "single points in r²SCAN, HSE06, DD-PBE0, HISS, with the search for lower states, in our DFT code (174 atoms): 135 s on one H200.", "single points in HSE06, with the search for lower states, in our DFT code (174 atoms): 39 s on one H200."]}